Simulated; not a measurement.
{"formula": "YTiO3", "space_group": "Pnma", "property": "the elastic constants, and the bulk, shear and Young's moduli", "method": {"name": "small strains, starting from the crystal as relaxed in SCAN", "program": "VASP 6.6.1", "run_in": "SCAN", "as_run": ["VASP strained the relaxed crystal, in SCAN."], "in_general": "The cell is strained slightly along each independent direction, its atoms are relaxed, and the elastic constants are read from the stresses, in the ground state's own method and magnetic order. The moduli are Hill's means for a dense polycrystal at 0 K. They say how a perfect crystal gives at first, and nothing of when it yields or breaks. Our DFT code, VASP or ABINIT gives the forces and stresses, and our own scripts fit the constants to them. Outside our DFT code they also relax the atoms, and they correct VASP's stress for its cutoff."}, "notes": ["VASP strained the relaxed crystal, in SCAN."], "structure": {"cell": {"a": 5.703, "b": 7.582, "c": 5.302}, "sites": [["Y", "4c", 0.0754, 0.25, 0.4762], ["Ti", "4a", 0, 0, 0], ["O", "4c", 0.4577, 0.25, 0.622], ["O", "8d", 0.1925, 0.557, 0.6911]], "relaxed_in": "SCAN", "starting_structure": "a measured one from the Crystallography Open Database"}, "values": {"bulk_modulus_in_GPa": 195, "shear_modulus_in_GPa": 84, "Young's_modulus_in_GPa": 221}, "notes_on_the_results": {"notes": ["Elastic constants in GPa (atoms relaxed under strains of about 1%, x along a and y in the plane of a and b): C₁₁ = 322, C₁₂ = 155, C₁₃ = 166, C₂₂ = 296, C₂₃ = 110, C₃₃ = 293, C₄₄ = 78.3, C₅₅ = 88.8, C₆₆ = 100.", "A polycrystal, by Hill's mean: bulk modulus 195 GPa, shear modulus 84.4 GPa, Young's modulus 221 GPa, Poisson's ratio 0.31."]}, "run_times": {"this_calculation": ["The learned potential PET-OMat, finite-difference Hessian to precondition DFT's relaxation, 7 runs (20 atoms): 9 to 10 s each on 4 vCPUs (Intel Xeon), summing to 68 s.", "VASP, SCAN relaxation in a fixed cell for the elastic constants, 7 runs (20 atoms, 880 k-points, spin-polarised): from 54 min (3 steps) to 7.4 h (10 steps) on 32 vCPUs, summing to 27 h.", "Together these used 874 vCPU-hours."]}}